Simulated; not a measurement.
{"formula": "La2MgTiO6", "space_group": "P2_1/c", "property": "point defect", "of": {"defect": "Li on Mg's site"}, "method": {"name": "DD-RSH-CAM supercell at one k-point, with the atoms held where r²SCAN left them after a search in PBEsol, and corrected for its size", "program": "VASP 6.6.1, with our DFT code for the band gap and the permittivities, and pydefect 0.10.1 for the correction", "known_error": "Four deep acceptors' levels were 0.4 to 1.2 eV deeper than measured."}, "notes": ["Charges from +1 to −1 were calculated, in a supercell of 80 atoms whose images lie 11.1 Å apart. There, at one mean-value k-point, away from Γ, VASP relaxed ten defect structures with PBEsol, and then, with r²SCAN, the best at each charge that the defect held. A relaxation stops, often at its first step in the second functional, once it is predicted to gain under 4 meV more in the first or 8 meV in the second, and that gain is counted. One that runs out of steps may have up to 50 meV left. The size correction (after Kumagai and Oba) uses a static permittivity of 30 to 33 by axis.", "VASP then ran DD-RSH-CAM on three of the defect's structures and on the perfect cell, with the atoms held. Those are the states that were stable in r²SCAN or might become so, and the hybrid hasn't tested any other charge. The valence-band top is the perfect cell's highest level, moved by r²SCAN's step from its k-point to the true top, and the gap of 6.2 eV is DD-RSH-CAM's by our DFT code. DD-RSH-CAM's share of exact exchange falls from 100% at short range to 21% at long range, which is the inverse of the crystal's electronic permittivity, and is half way between at 0.3 Å. Where a band edge is made of d levels whose shell isn't full, DD-RSH-CAM's gap can be far too wide: by 1 to 3 eV in the monoxides from MnO to NiO (Liu et al., 2020, J. Phys.: Condens. Matter 32, 015502). In our tests it is 0.7 eV too wide in TiO₂, whose shell is empty, and in LiCoO₂, whose cobalt has no moment, it is 6.5 eV where HSE06 gives 4.2.", "This Li has no valence electron left to give once the defect's charge is −1, so at +1 the further holes are on the host's atoms. Only the nearest neighbours are listed, so longer bonds may be left out.", "The remaining notes are on the crystal's structure and ground state.", "In a wide-gap oxide of Ti, V, Nb, Ta, Mo or W, the gap in r²SCAN is typically 0 to 15% below the measured edge of absorption, by our tests."], "caution": "Some of these results are doubtful; see the notes after them.", "values": {"host_band_gap_eV": 6.23, "stable_charges": null, "transition_levels": [{"charges": "+1/-1", "above_valence_band_eV": null, "below_conduction_band_eV": null}]}, "structure": {"cell": {"a": 5.559, "b": 5.587, "c": 9.624, "beta": 125.19}, "sites": [["La", "4e", 0.2562, 0.032, 0.7495], ["Mg", "2a", 0, 0, 0], ["Ti", "2d", 0.5, 0, 0.5], ["O", "4e", 0.1795, 0.0172, 0.257], ["O", "4e", 0.2635, 0.7087, 0.0404], ["O", "4e", 0.3341, 0.2212, 0.0421]], "relaxed_in": "r²SCAN", "starting_structure": "a measured one from the Crystallography Open Database"}, "ground_state": {"method": "r²SCAN", "program": "our DFT code", "energy_above_hull_meV_per_atom": 0, "magnetic_order": "none"}, "notes_on_the_results": {"notes": ["The study in r²SCAN has these doubts. At a charge of +1, but for the move of the valence-band top to HSE06's, holes are bound hardly more deeply than in the perfect crystal, if at all, and may lie on the host. So that charge isn't counted. Whether a charge more positive than −1 is stable isn't known, since that turns on an energy that this method can't give. The hybrid ran only on its structures, so a level beside a charge of +1 isn't settled here either.", "As the Fermi level rises through the gap, the defect's charge seems to go from +1 to −1. (+1/−1) isn't settled, and came out 1.49 eV above the valence-band top and 4.74 eV below the conduction-band bottom. It takes more than one electron at once (negative U), and there the charge 0 lies 0.30 eV higher.", "Counting from the valence-band top, the study from r²SCAN's energies, in HSE06's gap of 4.9 eV, has (+1/−1) at 0.73 eV. That puts (+1/−1) 4.21 eV below HSE06's conduction-band bottom. Not all of that study's levels are settled.", "At a charge of −1, it has 6 O at 2.10 to 2.12 Å, where Mg had 6 O at 2.07 Å. At a charge of +1, it has 6 O at 1.90 to 2.19 Å, where Mg had 6 O at 2.07 Å, and one O atom has moved 0.9 Å off its site, and two O have formed a bond of 1.51 Å.", "At a charge of +1, DD-RSH-CAM leaves a force of 1.4 eV/Å, net of any in the perfect cell, on an atom, so that state might gain up to some tenths of an eV by relaxing."]}, "run_times": {"this_property": ["Our DFT code, r²SCAN DFPT permittivity and Born charges with their ground state (20 atoms, 36 k-points, further k-points of its own for the field's response): 30 s on 16 vCPUs (AMD EPYC).", "Our DFT code, RPA@r²SCAN dielectric matrix at one q-point with its ground state (20 atoms, 2 k-points, 1,019 empty bands, 150 eV screening cutoff): 25 s on 16 vCPUs (AMD EPYC).", "Our DFT code, DD-RSH-CAM single point (20 atoms, 24 k-points): 81 s on 16 vCPUs (AMD EPYC).", "Our DFT code, DD-RSH-CAM's screened stand-in single point with band energies (20 atoms, 24 k-points, bands at 3 k-points): 1.8 min on 16 vCPUs (AMD EPYC).", "Our DFT code, r²SCAN single point (20 atoms, 36 k-points): 18 s on 4 vCPUs (AMD EPYC).", "Our DFT code, HSE06 single point with band energies (20 atoms, 24 k-points, bands at 3 k-points): 62 s on 16 vCPUs (AMD EPYC).", "Our DFT code, r²SCAN single point with band energies (20 atoms, 72 k-points, bands at 4 k-points): 31 s on 4 vCPUs (AMD EPYC).", "Our DFT code, r²SCAN DFPT Γ-point phonons, permittivity and Born charges with their ground state (20 atoms, 36 k-points, further k-points of its own for the field's response): 52 s on 16 vCPUs (AMD EPYC).", "pydefect, finite-size charge corrections, 15 runs: 2 to 4 s each on 4 vCPUs (AMD EPYC), summing to 45 s.", "Its runs, timed or not, include those on the perfect crystal, and the semilocal search for the defect's structures."]}}